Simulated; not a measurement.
{"formula": "SrSiTeO6", "space_group": "P-31c", "property": "orbital make-up of the electronic states", "method": {"name": "r²SCAN, with Löwdin's projections of the states", "program": "our DFT code", "known_error": "In our tests on 61 crystals, our DFT code and VASP agreed within 0.05 eV on a centre and 1 point on a share nine times in ten, but another choice of orbitals often changes a share by 10 to 60% of itself, and typically moves a centre by 0.1 eV, or by 0.3 for an early metal's d and 0.7 for a metal's p."}, "notes": ["Our DFT code projects the states on free atoms' orbitals, made orthogonal by Löwdin's method, and our own script averages over energy, so counts and shares are approximate.", "A shell's centre is the mean energy of the middle 80% of its filled states, over all its element's atoms, and its marks are the means around their 10% and 90% points. Its count includes its share of the bonds, so a formally empty shell has one too.", "What a shell has below the lowest energy that is counted, as in the 2s bands of N, O and F, is left out, so its count can be short.", "Energies are from the valence-band top, and states are counted down to −12 eV, or −17 for Te 5s. A shell may have gaps between its marks, so its centre is a mean and needn't be a level. Weight in a distant band can pull a mark far out, and the centre too.", "The shares of the highest filled and the lowest empty state are means over any states that are degenerate with them. Those within 0.3 eV can differ, since a flatter band nearby can outweigh that state.", "The rest of the states lies in shells that aren't named, such as most elements' outer s, or in no orbital, as between the atoms. At the lowest empty state it is so large that the named shells are a poor description. Most metals' empty p shells aren't projected on, so their neighbours' counts and shares take in part of that weight.", "The empty d shell of Sr is projected on for the shares, and not for the counts.", "The d shell of Sr is wide enough to take in part of the neighbours' states, so its weight in the filled states can be too high.", "These states are calculated without spin–orbit coupling, which would split Te 5p.", "The remaining notes are on the crystal's structure and ground state.", "The gap in r²SCAN is typically 20 to 30% too narrow, by our tests."], "structure": {"cell": {"a": 4.953, "c": 10.873}, "sites": [["Sr", "2b", 0, 0, 0], ["Si", "2c", "1/3", "2/3", 0.25], ["Te", "2d", "2/3", "1/3", 0.25], ["O", "12i", 0.0189, 0.3913, 0.1542]], "relaxed_in": "r²SCAN", "starting_structure": "a calculated one from the Alexandria database"}, "values": {"filled_shells": {"Si 3p": {"electrons_per_atom": 0.8, "centre_eV": -4.22, "lower_mark_eV": -5.9, "upper_mark_eV": -2.6}, "Te 5s": {"electrons_per_atom": 0.7, "centre_eV": -9.1, "lower_mark_eV": -9.8, "upper_mark_eV": -7.2}, "Te 5p": {"electrons_per_atom": 1.3, "centre_eV": -4.87, "lower_mark_eV": -5.9, "upper_mark_eV": -2.6}, "O 2p": {"electrons_per_atom": 5.1, "centre_eV": -2.04, "lower_mark_eV": -5.5, "upper_mark_eV": -0.2}}, "shares_within_0.3_eV_of_the_valence_band_top_percent": {"O 2p": 97, "Sr 4d": 1, "the rest": 2}, "shares_within_0.3_eV_of_the_conduction_band_bottom_percent": {"O 2p": 37, "Te 5s": 28, "the rest": 34}, "shares_of_the_highest_filled_state_percent": {"O 2p": 98, "the rest": 2}, "shares_of_the_lowest_empty_state_percent": {"O 2p": 33, "Te 5s": 26, "the rest": 41}}, "ground_state": {"method": "r²SCAN", "program": "our DFT code", "energy_above_hull_meV_per_atom": 8, "magnetic_order": "none"}, "run_times": {"this_property": ["Our DFT code, r²SCAN single point with density of states, 2 runs (18 atoms, 108 k-points, 845-point k-mesh for the density of states): 10 to 13 s each on 16 vCPUs (AMD EPYC).", "Of these, the runs added for the analysis of the shells (methods run: r²SCAN) used 2.7 vCPU-minutes.", "Of these, the runs added for the analysis of the band edges (methods run: r²SCAN) used 3.5 vCPU-minutes.", "A calculation may also rest on runs that weren't added for it."]}}